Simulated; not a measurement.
{"formula": "C28H34Cl4Cu2N4O2", "space_group": "P1", "property": "band gap", "method": {"name": "HSE06, without phonons or spin–orbit coupling", "program": "dft", "known_error": "In our tests on nine magnetic oxides of copper, HSE06's gap was always wider than the measured one, by 1.4 eV on average."}, "notes": ["The least direct gap is taken within one spin.", "Excitations within a partly filled d shell can absorb light far below this gap.", "Coordinates of k are in the reciprocal axes of the conventional cell.", "The remaining notes are on the crystal's structure and ground state.", "r²SCAN binds monovalent Cu in oxides too weakly against divalent Cu and the metal, by about 0.1 eV for each Cu atom in our test against measurement. So it makes Cu₂O unstable against CuO and Cu, though the real one is stable. r²SCAN binds monovalent Cu in halides too weakly against divalent Cu and the metal, by 0.3 to 0.5 eV for each Cu atom in our tests against measurement. So it makes the real CuCl, CuBr and CuI unstable, and halides with less Cu too stable.", "r²SCAN+rVV10 can choose the wrong magnetic order, or give one to a crystal that really has none."], "structure": {"cell": {"a": 5.588, "b": 6.86, "c": 19.121, "alpha": 90.64, "beta": 93.79, "gamma": 104.31}, "sites": [["N", "1a", -0.0056, -0.0072, 0.0007], ["N", "1a", 0.0104, 0.0779, 0.1342], ["N", "1a", 0.6369, 0.9129, 0.2185], ["N", "1a", 0.6629, 0.9752, 0.3529], ["H", "1a", 0.0548, 0.6394, 0.5514], ["H", "1a", 0.0539, 0.4913, 0.67], ["H", "1a", 0.043, 0.2342, 0.68], ["H", "1a", 0.1707, 0.0353, 0.9094], ["H", "1a", 0.2005, 0.2344, 0.221], ["H", "1a", 0.1525, 0.0201, 0.6191], ["H", "1a", 0.2219, 0.2893, 0.3318], ["H", "1a", 0.201, 0.9595, 0.531], ["H", "1a", 0.2225, 0.6981, 0.8795], ["H", "1a", 0.296, 0.4975, 0.7728], ["H", "1a", 0.3252, 0.4866, 0.4646], ["H", "1a", 0.3054, 0.4766, 0.9031], ["H", "1a", 0.3327, 0.9966, 0.7561], ["H", "1a", 0.4065, 0.3695, 0.5888], ["H", "1a", 0.4562, 0.28, 0.4632], ["H", "1a", 0.4284, 0.7753, 0.6659], ["H", "1a", 0.4226, 0.7014, 0.0226], ["H", "1a", 0.4459, 0.7579, 0.1317], ["H", "1a", 0.4716, 1.0163, 0.843], ["H", "1a", 0.5034, 0.8973, 0.4454], ["H", "1a", 0.6628, 0.6459, 0.6803], ["H", "1a", 0.6463, 0.1221, 0.7738], ["H", "1a", 0.7559, 0.5724, 0.3207], ["H", "1a", 0.5991, 0.481, 0.2536], ["H", "1a", 0.7452, 0.4784, 0.7621], ["H", "1a", 0.7406, 0.4539, 0.8548], ["H", "1a", 0.7412, 0.9109, 0.6775], ["H", "1a", 0.7146, 0.0131, 0.563], ["H", "1a", 0.7392, 0.5187, 0.554], ["H", "1a", 0.7671, 0.3098, 0.6597], ["H", "1a", 0.8987, 0.4899, 0.4793], ["H", "1a", 0.9969, 0.839, 0.7969], ["H", "1a", 1.0528, 0.4997, 0.0963], ["H", "1a", 0.8951, 0.4065, 0.0296], ["Cu", "1a", 0.2527, 0.1903, 0.0615], ["Cu", "1a", 0.3989, 0.789, 0.2903], ["C", "1a", -0.0092, 0.3254, 0.5712], ["C", "1a", 0.0315, 0.1275, 0.2018], ["C", "1a", 0.0657, 0.2036, 0.3583], ["C", "1a", 0.0721, 0.2106, 0.4309], ["C", "1a", 0.1387, 0.0638, 0.5647], ["C", "1a", 0.2469, 0.2911, 0.5544], ["C", "1a", 0.291, 0.3268, 0.4769], ["C", "1a", 0.3735, 0.6225, 0.8795], ["C", "1a", 0.4476, 0.5957, 0.8052], ["C", "1a", 0.5012, 0.9929, 0.7881], ["C", "1a", 0.5902, 0.7437, 0.9248], ["C", "1a", 0.5808, 0.801, 0.7736], ["C", "1a", 0.5859, 0.7742, -0.0037], ["C", "1a", 0.6053, 0.7805, 0.6951], ["C", "1a", 0.615, 0.8647, 0.1508], ["C", "1a", 0.6666, 0.9858, 0.4226], ["C", "1a", 0.7029, 0.5433, 0.8105], ["C", "1a", 0.7915, 0.8992, 0.0329], ["C", "1a", 0.8172, 0.7744, 0.8172], ["C", "1a", 0.8074, 0.8314, 0.8925], ["C", "1a", 0.8034, 0.9464, 0.1075], ["C", "1a", 0.8441, 0.0441, 0.2453], ["C", "1a", 0.8601, 0.081, 0.3209], ["C", "1a", 0.8668, 0.0998, 0.4636], ["C", "1a", 0.8823, 0.1035, 0.5417], ["C", "1a", 0.9146, 0.5008, 0.5364], ["C", "1a", 0.9633, 0.3395, 0.6497], ["C", "1a", 1.0016, 0.9581, 0.9322], ["O", "1a", 0.0667, 0.4558, 0.0485], ["O", "1a", 0.5846, 0.5238, 0.3015], ["Cl", "1a", 0.099, 0.6344, 0.2094], ["Cl", "1a", 0.1294, 0.7158, 0.3754], ["Cl", "1a", 0.5275, 0.2518, 0.9771], ["Cl", "1a", 0.5491, 0.3567, 0.1412]], "relaxed_in": "r²SCAN+rVV10", "starting_structure": "a measured one from the Crystallography Open Database"}, "values": {"band_gap_eV": 2.86, "gap_type": "indirect, but nearly direct", "valence_top_at": "Γ", "conduction_bottom_at": "zone-boundary point k = (0.5, 0, −0.5)", "least_direct_gap_eV": 2.88, "least_direct_gap_at": "zone-boundary point k = (0.5, 0, −0.5)", "sizes_of_the_largest_moments_within_atomic_spheres_μB": {"Cu": 0.69}}, "ground_state": {"method": "r²SCAN+rVV10", "program": "dft", "energy_above_hull_meV_per_atom": 190, "band_gap_eV": 1.52, "magnetic_order": "ferrimagnetic"}, "notes_on_the_results": {"notes": ["Both edges belong to the spin of the negative moments.", "The remaining notes are on the crystal's structure and ground state.", "Its volume ends 6% smaller than in the measured structure from which it began. The calculation leaves out thermal and zero-point expansion.", "Its opposed Cu moments are equal, as in an antiferromagnet, and it counts as ferrimagnetic only because no symmetry relates their sites."]}, "run_times": {"this_property": ["HSE06 single point with band energies (74 atoms, 12 k-points, bands at 8 k-points, spin-polarised): 2.6 min on 32 vCPUs (Intel Xeon)."]}}